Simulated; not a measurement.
{"formula": "Ga2SbSe4", "space_group": "P4/nnc", "property": "point defect", "of": {"defect": "I on Se's site"}, "method": {"name": "DD-RSH-CAM supercell at one k-point, with the atoms held where r²SCAN+rVV10 left them after a search in PBEsol, and corrected for its size", "program": "VASP 6.6.1, with our DFT code for the band gap and the permittivities, and pydefect 0.10.1 for the correction", "known_error": "Seventeen donors' levels were 0.19 eV from measured ones on average, but the six deeper than 0.1 eV were 0.4 off and the worst 1.7."}, "notes": ["Charges from +1 to −3 were calculated, in a supercell of 56 atoms whose images lie 10.8 Å apart. There, at one mean-value k-point, away from Γ, VASP relaxed 20 defect structures with PBEsol, and then, with r²SCAN+rVV10, the best at each charge that the defect held. A relaxation stops, often at its first step in the second functional, once it is predicted to gain under 4 meV more in the first or 8 meV in the second, and that gain is counted. One that runs out of steps may have up to 50 meV left. The size correction (after Kumagai and Oba) uses a static permittivity of 11 to 27 by axis.", "VASP then ran DD-RSH-CAM on six of the defect's structures and on the perfect cell, with the atoms held. Those are the states that were stable in r²SCAN or might become so, and the hybrid hasn't tested any other charge. The valence-band top is the perfect cell's highest level, moved by r²SCAN's step from its k-point to the true top, and the gap of 2.7 eV is DD-RSH-CAM's by our DFT code. These values leave out spin–orbit coupling, which narrows the ground state's gap by 0.07 eV. DD-RSH-CAM's share of exact exchange falls from 100% at short range to 12% at long range, which is the inverse of the crystal's electronic permittivity, and is half way between at 0.4 Å.", "Only the nearest neighbours are listed, so longer bonds may be left out.", "The remaining notes are on the crystal's structure and ground state.", "The gap in r²SCAN+rVV10 is typically 20 to 30% too narrow, by our tests."], "structure": {"origin_choice": 2, "cell": {"a": 7.666, "c": 12.523}, "sites": [["Ga", "4c", 0.25, 0.75, 0.75], ["Ga", "4d", 0.25, 0.75, 0], ["Sb", "4e", 0.25, 0.25, 0.128], ["Se", "16k", 0.0746, 0.585, 0.126]], "relaxed_in": "r²SCAN+rVV10", "starting_structure": "a guess, made by putting other elements into another crystal's structure, and relaxing or resizing it with learned potentials"}, "values": {"host_band_gap_eV": 2.71, "stable_charges": [1, -3], "transition_levels": [{"charges": "+1/-3", "above_valence_band_eV": 1.94, "below_conduction_band_eV": 0.76}]}, "ground_state": {"method": "r²SCAN+rVV10", "program": "our DFT code", "energy_above_hull_meV_per_atom": 0, "magnetic_order": "none"}, "notes_on_the_results": {"notes": ["As the Fermi level rises through the gap, the defect's charge goes from +1 to −3. (+1/−3) lies 1.94 eV above the valence-band top and 0.76 eV below the conduction-band bottom. It takes more than one electron at once (negative U), and there the charge 0 lies 0.32 eV higher, −1 lies 0.42 eV higher and −2 lies 0.21 eV higher.", "Counting from the valence-band top, the study from r²SCAN+rVV10's energies, in HSE06's gap of 2.5 eV, has (+1/−3) at 1.72 eV. That puts (+1/−3) 0.76 eV below HSE06's conduction-band bottom.", "At a charge of +1, it has 2 Ga at 2.71 Å, where Se had 2 Ga at 2.42 Å and 1 Sb at 2.90 Å (of which 1 Sb is now 3.32 Å away), and lies 0.3 Å off the site. At a charge of −3, it has 2 Sb at 3.12 to 3.51 Å, 4 Ga at 3.14 to 3.78 Å and 5 Se at 3.22 to 3.80 Å, where Se had 4 Ga at 2.41 to 3.91 Å, 1 Sb at 2.90 Å and 2 Se at 3.56 to 3.60 Å, and lies 1.5 Å off the site, and one Sb atom has moved 1.3 Å towards the defect's site."]}, "run_times": {"this_property": ["Our DFT code, r²SCAN DFPT permittivity and Born charges with their ground state (28 atoms, 36 k-points, further k-points of its own for the field's response): 48 s on 16 vCPUs (Intel Xeon).", "Our DFT code, RPA@r²SCAN dielectric matrix at one q-point with its ground state (28 atoms, 1 k-point, 3,070 empty bands, 100 eV screening cutoff): 3.6 min on 16 vCPUs (Intel Xeon).", "Our DFT code, DD-RSH-CAM single point (28 atoms, 18 k-points): 6.7 min on 32 vCPUs (Intel Xeon).", "Our DFT code, DD-RSH-CAM's screened stand-in single point with band energies (28 atoms, 18 k-points, bands at 3 k-points): 6.0 min on 32 vCPUs (Intel Xeon).", "Our DFT code, r²SCAN single point (28 atoms, 18 k-points): 26 s on 4 vCPUs (Intel Xeon).", "Our DFT code, r²SCAN single point (28 atoms, 75 k-points): 8 s on 16 vCPUs (AMD EPYC).", "Our DFT code, r²SCAN single point with band energies (28 atoms, 18 k-points, bands at 24 k-points): 14 s on 16 vCPUs (AMD EPYC).", "Our DFT code, r²SCAN single point with band energies, 2 runs (28 atoms): 25 s (18 k-points, bands at 3 k-points) and 49 s (32 k-points, bands at 4 k-points) on 4 vCPUs (Intel Xeon).", "Our DFT code, HSE06 single point with band energies (28 atoms, 18 k-points, bands at 2 k-points): 3.5 min on 32 vCPUs (Intel Xeon).", "Our DFT code, r²SCAN DFPT Γ-point phonons, permittivity and Born charges with their ground state (28 atoms, 36 k-points, further k-points of its own for the field's response): 1.7 min on 16 vCPUs (AMD EPYC).", "pydefect, finite-size charge corrections, 38 runs: 2 to 5 s each on 4 vCPUs, summing to 1.8 min.", "Its runs, timed or not, include those on the perfect crystal, and the semilocal search for the defect's structures."]}}